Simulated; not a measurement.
{"formula": "Sr7Pd2Ag2", "space_group": "Imm2", "property": "Bader charges", "method": {"name": "r²SCAN, with Bader's analysis of the density", "program": "our DFT code", "known_error": "In our tests on over 100 crystals, our DFT code's and VASP's mean charges of an element differed by 0.01 e in the median, and by about 0.3 e at most, in perchlorates, where our DFT code's match a calculation with all the electrons."}, "notes": ["Sites are numbered by element in the order of the structure's list, and are given only where an element's atoms differ by 0.05 e or more.", "A Bader charge is not an oxidation state: in a salt it's usually smaller, and in an alloy it also counts how the atoms share the space.", "Our own script averages the atoms' charges, and gives any maximum of the density on a bond between two like atoms of a non-metal or metalloid to those atoms.", "Electrons between the atoms, as in an electride, count as an atom's unless the density has a maximum there."], "structure": {"cell": {"a": 4.417, "b": 16.748, "c": 10.357}, "sites": [["Sr", "2a", 0, 0, 0], ["Sr", "4d", 0, 0.1183, 0.4059], ["Sr", "4d", 0, 0.312, 0.6124], ["Sr", "4d", 0, 0.3616, 0.2467], ["Pd", "4d", 0, 0.2395, 0.9118], ["Ag", "2a", 0, 0, 0.6673], ["Ag", "2b", 0, 0.5, 0.7341]], "relaxed_in": "r²SCAN", "starting_structure": "a calculated one from the Alexandria database"}, "values": {"mean_charges_e": {"Sr": 1.16, "Pd": -2.26, "Ag": -1.78}, "charges_of_unlike_sites_e": {"Sr1": 1.09, "Sr2": 1.21, "Sr3": 1.11, "Sr4": 1.18, "Ag1": -1.63, "Ag2": -1.93}, "mean_basin_volumes_Å3": {"Sr": 25.5, "Pd": 50.8, "Ag": 51.6}}, "ground_state": {"method": "r²SCAN", "program": "our DFT code", "energy_above_hull_meV_per_atom": 42, "magnetic_order": "none"}, "run_times": {"this_property": ["Our DFT code, r²SCAN single point with Bader charges (11 atoms, 225 k-points): 90 s on 4 vCPUs (Intel Xeon)."]}}